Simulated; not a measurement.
{"formula": "YTiS3", "space_group": "P2_1/c", "property": "magnetic ground state among collinear orders", "method": {"name": "r²SCAN", "program": "dft", "known_error": "On metals with no moment on V to Ni or in an f shell in our tests, it told rightly whether a magnet has a net moment or is an antiferromagnet in 4 of 7, gave moments to 7 of 18 that have no magnetic order, and made weak magnets' moments several times too large. Its competing phases and elements may have used any of our builds. Put on one zero, their energies agreed within 0.13 meV per atom in nine of ten, but about one magnetic run in fifty ended in another state."}, "notes": ["The moments are spins alone, and a site's is that within a sphere whose radius is about 0.4 of its atom's shortest bond.", "A label such as Ti1 counts that element's sites, in the structure's order.", "r²SCAN can give a metal moments that are too large, or that the real one lacks, and can choose the wrong order."], "caution": "Some of these results are doubtful; see the notes after them.", "structure": {"cell": {"a": 7.344, "b": 13.02, "c": 10.78, "beta": 132.94}, "sites": [["Y", "4e", 0.0434, 0.1762, 0.4172], ["Y", "4e", 0.45, 0.6716, 0.0737], ["Ti", "4e", 0.2282, 0.0432, 0.855], ["Ti", "4e", 0.2927, 0.5444, 0.6548], ["S", "4e", 0.0708, 0.2093, 0.6949], ["S", "4e", 0.1349, 0.1153, 0.0153], ["S", "4e", 0.2182, 0.016, 0.3428], ["S", "4e", 0.2805, 0.5187, 0.1582], ["S", "4e", 0.3605, 0.6201, 0.4835], ["S", "4e", 0.4341, 0.7109, 0.806]], "relaxed_in": "r²SCAN", "starting_structure": "a calculated one from the Alexandria database"}, "values": {"magnetic_order": "antiferromagnetic", "kind_of_order_is_decided_in_this_method": true, "net_moment_μB_per_formula_unit": 0.0, "site_moments_μB": {"Ti1": [0.67, -0.67], "Ti2": [0.52, -0.52]}, "list_of_orders": [{"order": "parallel spins", "energy_meV_per_magnetic_atom": 0}, {"order": "spins opposed in none of the Ti–Ti pairs at 3.20 Å, none at 3.67 Å, none at 5.96 Å and all at 6.64 Å", "energy_meV_per_magnetic_atom": 1.3}, {"order": "spins opposed in none of the Ti–Ti pairs at 3.20 Å, none at 3.67 Å, all at 5.96 Å and half at 6.64 Å", "energy_meV_per_magnetic_atom": 1.4}, {"order": "the ground state's order (spins opposed in 1/4 of the Ti–Ti pairs at 3.20 Å, half at 3.67 Å, 3/4 at 5.96 Å and half at 6.64 Å)", "energy_meV_per_magnetic_atom": 12.5}, {"order": "spins opposed in all of the Ti–Ti pairs at 3.20 Å, none at 3.67 Å, all at 5.96 Å and all at 6.64 Å (0.2 μB on Ti)", "energy_meV_per_magnetic_atom": 68}]}, "ground_state": {"method": "r²SCAN", "program": "dft", "energy_above_hull_meV_per_atom": 86}, "notes_on_the_results": {"notes": ["By their coarse meshes of k-points, the list's energies can be several meV off.", "The crystal's relaxation began in space group Pnma with 20 atoms in the primitive cell, and didn't keep that symmetry.", "Spins are parallel out to 3.16 Å, and opposed in all of the Ti2–Ti2 pairs at 3.38 Å and in none of the Ti1–Ti2 pairs at 3.59 Å. The spins form (100) layers 2.6 to 2.8 Å apart, two up and two down.", "This is the lowest state found from 13 collinear starts. The list's distances and energies, per Ti, are from rougher runs with fewer k-points, on the structure relaxed from parallel spins. With the two compared states relaxed and with the full k-points, this state lies 7.0 meV per Ti below parallel spins. The list leaves out further states, from +33 up.", "This order ends lower than in the list, after a relaxation that shifts atoms by up to 0.11 Å.", "The ground state's bands, in r²SCAN, touch or overlap only slightly, and that functional can close a real gap."]}}